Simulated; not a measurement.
{"formula": "Li2UBr6", "space_group": "P-31c", "property": "a calculation that gave no result", "of": {"calculation": "the peeling of one layer"}, "method": {"name": "the peeling of one layer, for the crystal as relaxed in r²SCAN+rVV10", "program": "The DFT code for the ground state"}, "notes": ["The remaining notes are on the crystal's structure and ground state.", "A partly filled 5f shell has several states in r²SCAN, and a calculation can end in one that is up to 0.1 eV per atom above the lowest, with another gap and another ranking of the magnetic orders.", "The ground state's moments on uranium are the spins alone, without the orbital moments that spin–orbit coupling brings. The real moments on uranium, and their order, may be quite different, or they may vanish.", "r²SCAN puts the filled 5f levels of uranium too high and the empty ones too low, so the real gap may be much wider than r²SCAN's, as it was by 1.5 to 2 eV in our tests of three dioxides.", "r²SCAN+rVV10 can choose the wrong magnetic order, or give one to a crystal that really has none."], "caution": "The crystal's structure or ground state is in some doubt; see the notes after the results.", "structure": {"cell": {"a": 6.85, "c": 12.575}, "sites": [["Li", "2a", 0, 0, 0.25], ["Li", "2c", "1/3", "2/3", 0.25], ["U", "2d", "2/3", "1/3", 0.25], ["Br", "12i", 0.0046, 0.3332, 0.127]], "relaxed_in": "r²SCAN+rVV10", "starting_structure": "a calculated one from the Open Quantum Materials Database"}, "ground_state": {"method": "r²SCAN+rVV10", "program": "dft", "energy_above_hull_meV_per_atom": 0, "magnetic_order": "ferromagnetic", "kind_of_order_is_decided_in_this_method": false}, "notes_on_the_results": {"notes": ["One of the crystal's layers was to be taken out into vacuum, but on the k-points that this needs, the crystal's electrons seem to have settled in another state than in its relaxation.", "The remaining notes are on the crystal's structure and ground state.", "The magnetic order is undecided, since the lowest states are too close to rank with confidence.", "A distortion to a lower symmetry strains the crystal by up to 0.5% and shifts atoms by up to 0.01 Å, which is averaged out in the structure that is given.", "The bands are those of the cell of 36 atoms that gives the energy. It is made of copies or near copies of a smaller one, of 18 atoms, but a fresh run in that ended 4.2 meV per atom higher, with a gap of 0.96 eV on its own k-mesh. Such a difference can come from another state of the electrons, from a slight distortion that is lost, or from the k-mesh.", "A further start on the same structure and k-points, with the DFT code's light search for a lower state, ended 1.8 meV per atom higher. That search tries few states, and is no full test of this one's stability, so there may be a lower one, with other bands.", "No gap with spin–orbit coupling is given, since the r²SCAN+rVV10 runs with it weren't set up from these bands."]}, "run_times": {"this_calculation": ["r²SCAN+rVV10 single point, 2 runs (36 atoms, 45 k-points, spin-polarised): 2.4 to 7.3 min each on 16 vCPUs (AMD EPYC)."]}}